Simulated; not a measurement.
{"series": "3 layers of WS₂, stacked as AbA BcB AbA", "what_changes": "the density of added electrons", "about": "These values are gathered from the members' own records, and the series may have further members that aren't given here. A pair of members is compared in the methods that have both. The methods disagree on it if two put it in opposite orders, each by more than any stated margin, and it's otherwise too close to tell if one is within that margin. Signs are counted likewise. A percentage is null where the mean size is within the margin. Agreement between methods doesn't show that they're right.", "quantities": [{"quantity": "the potential's step in the stack, in mV", "methods_and_checks": ["Plane-wave PAW DFT in VASP, for free-standing layers with static nuclei, each in its method's own structure. Each layer's type of structure is assumed, and it may never have been made in that form. A stacking's letters are its planes' sites from the bottom, with capitals for the anions and a space between layers. A step is the electrostatic potential in the vacuum above less that below. With carriers, r²SCAN+rVV10's steps are 38% off those measured in bilayers over one gate, and mostly too high. The atoms are held."], "members": [{"member": "−3×10¹³ electrons/cm²", "r²SCAN+rVV10": 0.0, "rev-vdW-DF2": 0.0, "rev-vdW-DF2 with spin–orbit coupling": 0.0, "LDA": 0.0}, {"member": "−1×10¹³ electrons/cm²", "r²SCAN+rVV10": 0.0, "rev-vdW-DF2": 0.0, "rev-vdW-DF2 with spin–orbit coupling": 0.0, "LDA": 0.0}, {"member": "−0.3×10¹³ electrons/cm²", "r²SCAN+rVV10": 0.0, "rev-vdW-DF2": 0.0, "rev-vdW-DF2 with spin–orbit coupling": 0.0, "LDA": 0.0}, {"member": "0×10¹³ electrons/cm²", "r²SCAN+rVV10": 0.0, "rev-vdW-DF2": 0.0, "rev-vdW-DF2 with spin–orbit coupling": 0.0, "LDA": 0.0}, {"member": "+0.3×10¹³ electrons/cm²", "r²SCAN+rVV10": 0.0, "rev-vdW-DF2": 0.0, "rev-vdW-DF2 with spin–orbit coupling": 0.0, "LDA": 0.0}, {"member": "+1×10¹³ electrons/cm²", "r²SCAN+rVV10": 0.0, "rev-vdW-DF2": 0.0, "rev-vdW-DF2 with spin–orbit coupling": 0.0, "LDA": 0.0}, {"member": "+3×10¹³ electrons/cm²", "r²SCAN+rVV10": 0.0, "rev-vdW-DF2": 0.0, "rev-vdW-DF2 with spin–orbit coupling": 0.0, "LDA": 0.0}], "agreement": {"margin": 0.5, "all methods": {"on_each_member's_sign": {"agree": 0, "disagree": 0, "too_close_to_tell": 7}, "on_each_pair's_order": {"agree": 0, "disagree": 0, "too_close_to_tell": 21}}, "rev-vdW-DF2 against r²SCAN+rVV10": {"on_each_member's_sign": {"agree": 0, "disagree": 0, "too_close_to_tell": 7}, "on_each_pair's_order": {"agree": 0, "disagree": 0, "too_close_to_tell": 21}, "mean_difference": 0.0, "mean_absolute_difference_as_percent_of_the_mean_size": null, "mean_absolute_difference_in_changes_between_members_as_percent_of_their_mean_size": null}, "rev-vdW-DF2 with spin–orbit coupling against r²SCAN+rVV10": {"on_each_member's_sign": {"agree": 0, "disagree": 0, "too_close_to_tell": 7}, "on_each_pair's_order": {"agree": 0, "disagree": 0, "too_close_to_tell": 21}, "mean_difference": 0.0, "mean_absolute_difference_as_percent_of_the_mean_size": null, "mean_absolute_difference_in_changes_between_members_as_percent_of_their_mean_size": null}, "LDA against r²SCAN+rVV10": {"on_each_member's_sign": {"agree": 0, "disagree": 0, "too_close_to_tell": 7}, "on_each_pair's_order": {"agree": 0, "disagree": 0, "too_close_to_tell": 21}, "mean_difference": 0.0, "mean_absolute_difference_as_percent_of_the_mean_size": null, "mean_absolute_difference_in_changes_between_members_as_percent_of_their_mean_size": null}}}]}